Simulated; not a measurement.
{"formula": "Tl2TbHoS4", "space_group": "P2/m", "property": "band gap", "method": {"name": "HSE06, without phonons or spin–orbit coupling, but for the values that name the coupling", "program": "our DFT code", "known_error": "In our tests on six semiconductors with 4f electrons in the core, HSE06's gap was narrower than the measured one, mostly an edge of absorption, by 0.35 eV on average and by up to 0.6."}, "notes": ["Real 4f levels can lie within the gap, and absorb light below it.", "Coordinates of k are in the reciprocal axes of the conventional cell.", "The remaining notes are on the crystal's structure and ground state.", "Tb and Ho are calculated as trivalent, with their 4f electrons held in the core, so those moments and levels are left out. Their PAW files are pslibrary's, regenerated with an added f projector that was set by agreement with VASP.", "The ground state's values with spin–orbit coupling are our DFT code's without it, plus the changes that VASP finds in r²SCAN, since our DFT code can't add it with our PAW files that hold 4f electrons in the core."], "caution": "The crystal's structure or ground state is in some doubt; see the notes after the results.", "values": {"band_gap_eV": 2.01, "gap_type": "indirect", "valence_top_at": "zone-boundary point k = (0, 0, 0.5)", "conduction_bottom_at": "zone-boundary point k = (0.5, 0.5, −0.5)", "least_direct_gap_eV": 2.35, "least_direct_gap_at": "zone-boundary point k = (0, 0, 0.5)", "band_gap_with_spin_orbit_eV": 1.89, "least_direct_gap_with_spin_orbit_eV": 2.32}, "structure": {"cell": {"a": 6.902, "b": 3.984, "c": 7.805, "beta": 107.14}, "sites": [["Tl", "1a", 0, 0, 0], ["Tl", "1e", 0.5, 0.5, 0], ["Tb", "1f", 0, 0.5, 0.5], ["Ho", "1g", 0.5, 0, 0.5], ["S", "2m", 0.2358, 0, 0.7004], ["S", "2n", 0.2691, 0.5, 0.3006]], "relaxed_in": "r²SCAN+rVV10", "starting_structure": "a calculated one from the Alexandria database"}, "ground_state": {"method": "r²SCAN+rVV10", "program": "our DFT code", "energy_above_hull_meV_per_atom": 0, "band_gap_eV": 1.68, "band_gap_with_spin_orbit_eV": 1.56, "magnetic_order_without_4f_moments": "none"}, "notes_on_the_results": {"notes": ["The gap with spin–orbit coupling is HSE06's, less the 0.12 eV that the coupling takes from the gap in VASP's r²SCAN on this structure. That is only an estimate, and may be too wide, since VASP's band edges weren't searched for. The least direct gap with it is estimated in the same way. The coupling can't be added in our DFT code, since our PAW files with 4f electrons in the core are only scalar-relativistic.", "The remaining notes are on the crystal's structure and ground state.", "The ground state's band edges weren't searched for again with spin–orbit coupling, so its gap with that may be too wide."]}, "run_times": {"this_property": ["Our DFT code, HSE06 single point with band energies (8 atoms, 50 k-points, bands at 3 k-points): 83 s on 16 vCPUs (Intel Xeon)."]}}